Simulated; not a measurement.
{"formula": "TiPdPtCu", "space_group": "F-43m", "property": "plasma frequency and Fermi velocity", "method": {"name": "r²SCAN", "program": "The DFT code and BoltzTraP2 26.3.1", "known_error": "In our tests on 28 metals, its plasma frequencies missed the measured ones by 13% in the median and were mostly too high, most of all in the magnets Fe and FeSn, at 1.7 and 2.6 times the measured."}, "notes": ["BoltzTraP2 interpolated the bands from 120 irreducible k-points. The sums over the Fermi surface are at 300 K, without spin–orbit coupling. The plasma frequency is Drude's, unscreened. All electrons are taken to have one mean free path λ, which isn't calculated. Correlations that make electrons heavier are left out."], "values": {"plasma_frequency_eV": 5.14, "rms_fermi_velocity_1e5_m_per_s": 4.95, "resistivity_times_mean_free_path_1e-16_ohm_m2": 9.4}, "structure": {"cell": {"a": 6.118}, "sites": [["Ti", "4a", 0, 0, 0], ["Pd", "4c", 0.25, 0.25, 0.25], ["Pt", "4d", 0.75, 0.75, 0.75], ["Cu", "4b", 0.5, 0.5, 0.5]], "relaxed_in": "r²SCAN", "starting_structure": "a calculated one from the Alexandria database"}, "ground_state": {"method": "r²SCAN", "program": "dft", "energy_above_hull_meV_per_atom": 82, "magnetic_order": "none"}, "notes_on_the_results": {"notes": ["On their own k-mesh, these sums have 0.59 states per eV and atom at the Fermi level.", "The remaining notes are on the crystal's structure and ground state.", "The crystal lies 82 meV per atom above another structure of this formula, one from OQMD in space group I-4m2."]}, "run_times": {"this_property": ["r²SCAN single point with band energies, 3 runs (4 atoms, 9×9×9 k-mesh): from 7 s (bands at 56 k-points) to 22 s (bands at 320 k-points) on 4 vCPUs (Intel Xeon), summing to 41 s.", "BoltzTraP2, band interpolation and Boltzmann transport, 2 runs (4 atoms, 3 bands): 5 s (56 irreducible k-points) and 6 s (120 irreducible k-points) on 4 vCPUs (AMD EPYC).", "Together these used 3.5 vCPU-minutes."]}}